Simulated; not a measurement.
{"formula": "PtIn3Ga3Ge2", "space_group": "P-62m", "property": "optical response and colour of a metal", "method": {"name": "r²SCAN", "program": "dft", "known_error": "In our tests on 21 metals, its reflectance near 633 nm missed the measured one by 4 percentage points in the median, but by 19 to 28 in copper, TiN and AuAl₂, and in an earlier test by 38 in VN."}, "notes": ["The spectrum is that of independent particles, without local fields or spin–orbit coupling. The free electrons' damping isn't calculated, but taken as 0.1 eV. The transitions between bands are smeared by 0.1 eV, and their lifetimes, which would smooth peaks and dips, are left out.", "A reflectance is a flat surface's at normal incidence, and the colour is that of its mirror reflection in daylight. They and ε are means over polarisations. The film is free-standing and has that mean ε, and the sunlight is AM1.5G. The sphere is far smaller than the wavelength, and a value for a range is a mean over photon energy.", "The lowest plasmon is taken as the first energy at which ε₁ rises through zero with an ε₂ under 2, or under 5 if that zero is sharp. The strongest peak of energy loss can lie far higher. Over 8 eV ε₁ often grazes zero, so the plasmon can be many eV wide, and another zero could have counted. Its energy hasn't been tested against measurement."], "structure": {"cell": {"a": 7.117, "c": 4.09}, "sites": [["Pt", "1a", 0, 0, 0], ["In", "3f", 0.3917, 0, 0], ["Ga", "3g", 0.7562, 0, 0.5], ["Ge", "2d", "1/3", "2/3", 0.5]], "relaxed_in": "r²SCAN", "starting_structure": "a calculated one from the Alexandria database"}, "values": {"unscreened_plasma_energy_of_free_electrons_eV": 5.87, "least_unscreened_plasma_energy_over_polarisations_eV": 5.46, "polarisation_of_plasmon_and_onset": "along c", "lowest_plasmon_eV": 13.86, "interband_onset_eV": null, "reflectance_percent": {"450 nm": 78, "550 nm": 78, "633 nm": 76, "650 nm": 76}, "permittivity_at_633_nm": {"ε1": -25, "ε2": 35}, "interband_ε2": {"0.5 eV": 148, "0.75 eV": 102, "1 eV": 86, "1.25 eV": 76, "1.5 eV": 50, "2 eV": 34, "3 eV": 13, "5 eV": 4.4}, "plasmonic_quality_−ε1/ε2_at_633_nm": 0.72, "colour_CIELAB": {"L*": 90, "a*": -1, "b*": 0, "C*": 1}, "sunlight_absorbed_by_an_opaque_piece_percent": 21, "daylight_through_a_10_nm_film_percent": 10, "width_of_hyperbolic_range_eV": 0.0, "absorption_of_a_small_sphere_in_water_um2_per_um3": {"400 to 700 nm": 7.4, "700 to 1350 nm": 1.9}, "mean_interband_ε2_from_800_to_2500_nm": 88}, "ground_state": {"method": "r²SCAN", "program": "dft", "energy_above_hull_meV_per_atom": 123, "magnetic_order": "none"}, "notes_on_the_results": {"notes": ["The free electrons' plasma energy is 5.87 eV (5.5 across c and 6.6 along c). The plasmon is given for light polarised along c, where the crystal conducts best. With the transitions between bands, the lowest plasmon lies at 13.86 eV, where that polarisation's ε₁ rises through zero and ε₂, with the free electrons' part, is 0.30.", "For light polarised along c, the ε₂ of the transitions between bands is already over 1 at 0.3 eV, the lowest energy that is looked at, so no onset is given. A clear window, in which it stays under 1 just above the plasmon, is looked for only where the plasmon lies under 5 eV.", "At 633 nm, depending on the polarisation, it reflects 77% across c and 73% along c, a contrast of 5 points by the unrounded values.", "The absorption of a small sphere of it in water has no strong, clear peak between 0.5 and 5 eV, but rises to 75 μm² per μm³ by 5 eV. The sphere's plasmon needs ε₁ near −3.5 and a small ε₂."]}, "run_times": {"this_property": ["r²SCAN single point with independent-particle optics (9 atoms, 396 k-points, 121 bands, k·p interpolation between the k-points): 2.6 min on 4 vCPUs (Intel Xeon)."]}}